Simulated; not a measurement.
{"formula": "Au2Al", "space_group": "Pnma", "property": "Bader charges", "method": {"name": "r²SCAN, with Bader's analysis of the density", "program": "our DFT code", "known_error": "In our tests on over 100 crystals, our DFT code's and VASP's mean charges of an element differed by 0.01 e in the median, and by about 0.3 e at most, in perchlorates, where our DFT code's match a calculation with all the electrons."}, "notes": ["Sites are numbered by element in the order of the structure's list, and are given only where an element's atoms differ by 0.05 e or more.", "A Bader charge is not an oxidation state: in a salt it's usually smaller, and in an alloy it also counts how the atoms share the space.", "Our own script averages the atoms' charges, and gives any maximum of the density on a bond between two like atoms of a non-metal or metalloid to those atoms.", "Electrons between the atoms, as in an electride, count as an atom's unless the density has a maximum there.", "The values leave out spin–orbit coupling.", "The remaining notes are on the crystal's structure and ground state.", "A crystal with this formula and space group has been made, but this one began from another, predicted structure, and needn't have the same arrangement of atoms."], "caution": "The crystal's structure or ground state is in some doubt; see the notes after the results.", "values": {"mean_charges_e": {"Au": -0.99, "Al": 1.97}, "charges_of_unlike_sites_e": {"Au1": -0.88, "Au2": -1.09}, "mean_basin_volumes_Å3": {"Au": 21.8, "Al": 6.4}}, "structure": {"cell": {"a": 5.571, "b": 4.433, "c": 8.081}, "sites": [["Au", "4c", 0.0153, 0.25, 0.2026], ["Au", "4c", 0.1722, 0.25, 0.5706], ["Al", "4c", 0.2027, 0.25, 0.8984]], "relaxed_in": "r²SCAN", "starting_structure": "a calculated one from the Alexandria database"}, "ground_state": {"method": "r²SCAN", "program": "our DFT code", "energy_above_hull_meV_per_atom": 54, "magnetic_order": "none"}, "notes_on_the_results": {"notes": ["The remaining notes are on the crystal's structure and ground state.", "Another structure of this formula, one built by analogy in space group Cmc2_1, lies 51 meV per atom below the crystal.", "Another structure of this formula, one from the Materials Project in space group Pnnm, lies 45 meV per atom below the crystal."]}, "run_times": {"this_property": ["Our DFT code, r²SCAN single point with Bader charges (12 atoms, 450 k-points): 13 s on 16 vCPUs (Intel Xeon)."]}}